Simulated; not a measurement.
{"material": "amorphous Si₃₉N₃₆C₂₅ at 3.017 g/cm³", "nominal_atomic_percent": {"C": 25.0, "N": 36.0, "Si": 39.0}, "how_its_cells_were_made": "Learned potentials (NEPs) cooled 6 melts of about 100 atoms (starting temperature 4200 to 5200 K) at 10 to 42 K/ps, at the stated density. Of several coolings of each, the amorphous one of lowest energy was annealed by the learned potential PET-MAD. The amorphous ones were 6 from NEP89. VASP, in r²SCAN+rVV10 without spin, then relaxed each glass's atoms at 0 K. Springs hindered gas molecules from forming while it was hot. The density is an input. So fast a quench leaves far more dangling bonds than a real film has, and the composition may really crystallise or unmix.", "cell": "Number 5 of 6. One cell's values scatter about the glass's.", "atoms_in_the_cell": {"C": 25, "N": 36, "Si": 39}, "structure": {"method": "A learned potential's quench, last relaxed in r²SCAN+rVV10 by our DFT code.", "cubic_cell_side_angstrom": 10.15, "positions_angstrom": {"C": [[2.84, 8.75, 4.43], [9.22, 6.33, 7.93], [0.98, 1.67, 4.07], [2.46, 5.61, 3.79], [5.41, 1.29, 1.91], [1.61, 7.54, 7.2], [3.2, 5.82, 1.36], [1.97, 8.46, 3.42], [6.63, 3.63, 7.91], [4.27, 0.96, 9.75], [2.34, 6.21, 6.82], [4.11, 0.69, 1.16], [1.54, 5.33, 9.71], [7.75, 6.11, 7.98], [2.57, 5.71, 2.54], [6.77, 3.7, 9.24], [2.8, 5.87, 0.05], [5.47, 10.1, 5.03], [5.5, 1.43, 7.81], [1.73, 10.12, 9.15], [6.08, 2.55, 7.11], [9.98, 1.56, 3.64], [5.68, 1.16, 9.25], [1.25, 1.1, 9.71], [8.65, 5.65, 0.55]], "N": [[7.22, 7.15, 3.0], [8.61, 3.42, 6.28], [9.64, 2.85, 0.62], [7.45, 9.94, 3.06], [6.88, 2.42, 4.21], [7.92, 0.66, 6.24], [7.11, 3.34, 1.69], [4.92, 7.06, 4.93], [8.65, 4.71, 3.0], [7.26, 7.83, 5.83], [9.81, 10.05, 1.54], [0.1, 6.63, 5.11], [3.35, 3.06, 3.5], [5.42, 4.79, 2.98], [4.28, 4.61, 5.71], [0.17, 1.36, 6.79], [7.03, 5.15, 5.07], [4.41, 3.42, 0.74], [2.16, 8.6, 2.05], [9.75, 9.31, 4.48], [3.92, 8.38, 9.9], [5.64, 6.02, 0.18], [1.29, 3.78, 5.55], [3.64, 9.49, 7.16], [1.91, 2.3, 10.03], [3.48, 3.72, 8.18], [5.01, 6.75, 7.74], [0.32, 7.89, 9.93], [6.97, 8.8, 0.51], [6.71, 9.08, 7.87], [3.43, 1.96, 5.97], [0.61, 3.73, 8.1], [8.54, 0.62, 9.18], [9.89, 7.41, 2.39], [4.98, 8.55, 2.54], [9.8, 9.1, 7.21]], "Si": [[7.16, 5.45, 9.63], [7.42, 2.24, 5.81], [6.64, 7.43, 7.46], [3.52, 2.65, 9.55], [9.67, 1.1, 0.27], [0.08, 3.06, 6.64], [4.59, 8.63, 4.22], [1.42, 5.5, 5.3], [7.55, 4.77, 6.68], [4.18, 6.27, 6.31], [9.98, 6.27, 9.57], [4.37, 6.78, 9.39], [0.47, 10.13, 5.78], [8.57, 6.31, 2.29], [2.34, 2.57, 4.81], [8.62, 3.99, 1.39], [9.02, 0.49, 7.55], [7.05, 4.02, 3.45], [6.98, 9.86, 9.41], [4.31, 3.25, 6.75], [0.86, 8.66, 8.53], [9.96, 7.34, 6.7], [0.29, 7.84, 3.93], [2.34, 8.92, 6.17], [6.69, 8.61, 2.12], [3.78, 9.02, 1.41], [6.86, 9.48, 6.13], [2.03, 4.76, 8.01], [6.18, 2.5, 0.52], [9.09, 0.05, 3.12], [4.11, 4.55, 4.01], [3.47, 9.71, 8.87], [0.51, 8.54, 1.32], [6.24, 0.93, 3.51], [0.75, 3.56, 9.81], [3.96, 2.3, 2.09], [6.66, 6.74, 4.61], [4.91, 5.03, 1.36], [4.46, 0.64, 6.42]]}}, "density": {"method": "It's an input.", "g_per_cm3": 3.02}, "pressure": {"method": "The static pressure at that density, in r²SCAN+rVV10 by our DFT code.", "known_error": "It was within 1.5 GPa of VASP's in 19 films. It depends on the quench, and isn't a prediction of a deposited film's stress.", "gpa": 3.9}, "thermal_conductivity": {"method": "Calculated by the harmonic theory of Allen and Feldman, in r²SCAN+rVV10 without spin, by our plane-wave PAW DFT code. That relaxed the cell's atoms again at its volume, to 0.003 eV/Å, and found its force constants by perturbation theory, at 500 eV and the k-point (¼, ¼, ¼). They were interpolated to 4×4×4 wavevectors. The long-ranged forces of the Born charges are left out in this cell, where the filled and empty levels at that k-point, which may be a defect's, lie within 0.5 eV, and the levels there are smeared by 0.05 eV. A mode's diffusivity sums its couplings to the others by the heat flux, and we gave that sum's delta function a Gaussian's standard deviation of 1.9 meV, which is four spacings of the lower half of the modes. The modes have Bose–Einstein statistics, and the structure is frozen at every temperature. Anharmonicity, the long free paths of sound waves, any electrons' heat and a film's interfaces are left out.", "known_error": "It failed its check, and can read far too low. For 17 films of silicon nitride, silicon and carbon at room temperature, it gave a median 0.7 of the measured value, and 0.4 to 1.0 for eight in ten. It told them apart no better than one constant does. Hydrogenated silicon came out at a third of the measured value, and a bulk diamond-like carbon at under a tenth. Three carbon films read 0.8 to 1.5 at room temperature, and 0.4 to 0.9 at 100 K.", "cautions": ["Some of these results are doubtful; see the notes after them."], "at_300_k_w_per_m_k": 1.4, "along_x_y_and_z_at_300_k_w_per_m_k": [1.23, 1.39, 1.57], "by_temperature_w_per_m_k": {"100 K": 0.515, "150 K": 0.842, "200 K": 1.09, "250 K": 1.27, "300 K": 1.4, "400 K": 1.57, "500 K": 1.66, "600 K": 1.72}, "notes_on_the_results": {"cautions": ["In this cell, halving or doubling the Gaussian changes the value at 100 K by 19%."]}}, "run_times": ["r²SCAN+rVV10 relaxation, perturbation theory and Allen–Feldman sums in our DFT code (100 atoms): 442 s on 16 vCPUs (AMD EPYC)."]}